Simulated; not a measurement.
{"formula": "CrPd12Bi3", "space_group": "P4/mmm", "property": "magnetic ground state among collinear orders", "method": {"name": "r²SCAN", "program": "dft", "known_error": "On metals of V to Ni other than oxides and halides in our tests, it told rightly whether a magnet has a net moment or is an antiferromagnet in 82 of 96, made strong magnets' net moments 14% too large on average, and gave moments to 13 of 22 that have no magnetic order. Its competing phases and elements may have used any of our builds. Put on one zero, their energies agreed within 0.13 meV per atom in nine of ten, but about one magnetic run in fifty ended in another state."}, "notes": ["The moments are spins alone, and a site's is that within a sphere whose radius is about 0.4 of its atom's shortest bond.", "The values with spin–orbit coupling rest on a further run, with no atom moved and the spins started along c. All the others leave it out.", "r²SCAN puts the magnetic metals Cr, Fe and Co too low in energy beside many of their compounds, so one that has been made can seem unstable, most of all where that element is among its competing phases.", "Plain r²SCAN's moments in the antiferromagnetic metals that we tested were about right where the measured ones are large, but 1 to 2 μB too high where those are about 2 μB or less. Plain r²SCAN also gives moments, small or large, to many metals that have no magnetic order."], "caution": "Some of these results are doubtful; see the notes after them.", "structure": {"cell": {"a": 4.048, "c": 16.238}, "sites": [["Cr", "1a", 0, 0, 0], ["Pd", "1c", 0.5, 0.5, 0], ["Pd", "1d", 0.5, 0.5, 0.5], ["Pd", "2h", 0.5, 0.5, 0.2493], ["Pd", "4i", 0, 0.5, 0.1162], ["Pd", "4i", 0, 0.5, 0.3729], ["Bi", "1b", 0, 0, 0.5], ["Bi", "2g", 0, 0, 0.2374]], "relaxed_in": "r²SCAN", "starting_structure": "a calculated one from the Alexandria database"}, "values": {"magnetic_order": "antiferromagnetic", "kind_of_order_is_decided_in_this_method": true, "net_moment_μB_per_formula_unit": 0.0, "site_moments_μB": {"Cr": [3.57, -3.57]}, "with_spin_orbit": {"sizes_of_spin_moments_μB": {"Cr": 3.55}}, "without_it_on_the_same_k_points": {"sizes_of_spin_moments_μB": {"Cr": 3.56}}, "list_of_orders": [{"order": "the ground state's order (spins opposed in all of the Cr–Cr pairs at 4.05 Å and none at 16.22 Å)", "energy_meV_per_magnetic_atom": -40}, {"order": "spins opposed in all of the Cr–Cr pairs at 4.05 Å and all at 16.22 Å", "energy_meV_per_magnetic_atom": -39}, {"order": "spins opposed in none of the Cr–Cr pairs at 4.05 Å and all at 16.22 Å", "energy_meV_per_magnetic_atom": -3.9}, {"order": "parallel spins", "energy_meV_per_magnetic_atom": 0}]}, "ground_state": {"method": "r²SCAN", "program": "dft", "energy_above_hull_meV_per_atom": 10}, "notes_on_the_results": {"notes": ["By their coarse meshes of k-points, the list's energies can be several meV off.", "Spins are opposed in all of the Cr–Cr pairs at 4.05 Å and in none at 5.72 Å. The spins form alternating (110) layers, 2.9 Å apart.", "This is the lowest state found from six collinear starts. The list's distances and energies, per Cr, are from rougher runs with fewer k-points, on the structure relaxed from parallel spins. With the two compared states relaxed and with the full k-points, this state lies 37 meV per Cr below parallel spins. The list leaves out further states, from +6.6 up."]}}